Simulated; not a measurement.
{"formula": "MnPtAuZn", "space_group": "I-4m2", "property": "plasma frequency and Fermi velocity", "method": {"name": "r²SCAN", "program": "The DFT code and BoltzTraP2 26.3.1", "known_error": "In our tests on 28 metals, its plasma frequencies missed the measured ones by 13% in the median and were mostly too high, most of all in the magnets Fe and FeSn, at 1.7 and 2.6 times the measured."}, "notes": ["BoltzTraP2 interpolated the bands from 520 irreducible k-points. The sums over the Fermi surface are at 300 K, without spin–orbit coupling. The plasma frequency is Drude's, unscreened. All electrons are taken to have one mean free path λ, which isn't calculated. Correlations that make electrons heavier are left out.", "These are the figures of the magnetic order that is given, and can change much with that order.", "The remaining notes are on the crystal's structure and ground state.", "r²SCAN can give a metal moments that are too large, or that the real one lacks, and can choose the wrong order."], "structure": {"cell": {"a": 4.644, "c": 5.663}, "sites": [["Mn", "2a", 0, 0, 0], ["Pt", "2c", 0, 0.5, 0.25], ["Au", "2d", 0, 0.5, 0.75], ["Zn", "2b", 0, 0, 0.5]], "relaxed_in": "r²SCAN", "starting_structure": "a calculated one from the Alexandria database"}, "values": {"plasma_frequency_eV": 5.09, "rms_fermi_velocity_1e5_m_per_s": 8.12, "resistivity_times_mean_free_path_1e-16_ohm_m2": 16.3, "lowest_plasma_frequency_eV": 3.1, "highest_plasma_frequency_eV": 5.84, "resistivity_times_mean_free_path_along_best_axis_1e-16_ohm_m2": 12.8, "resistivity_times_mean_free_path_along_worst_axis_1e-16_ohm_m2": 36.4}, "ground_state": {"method": "r²SCAN", "program": "dft", "energy_above_hull_meV_per_atom": 46, "magnetic_order": "antiferromagnetic"}, "notes_on_the_results": {"notes": ["The plasma frequency is 5.84 eV in the ab plane and 3.10 along c, with a root mean square of 5.09. On their own k-mesh, these sums have 0.23 states per eV and atom at the Fermi level.", "The resistivity times λ is 12.8 × 10⁻¹⁶ Ω m² in the ab plane and 36.4 along c, with a harmonic mean of 16.3.", "The remaining notes are on the crystal's structure and ground state.", "The crystal's relaxation began in space group F-43m with 4 atoms in the primitive cell, and didn't keep that symmetry."]}, "run_times": {"this_property": ["r²SCAN single point with band energies, 8 runs (16 atoms, 864 k-points, spin-polarised): from 33 s (bands at 84 k-points) to 4.2 min (bands at 320 k-points) on 16 vCPUs, summing to 19 min.", "BoltzTraP2, band interpolation and Boltzmann transport, 4 runs (16 atoms, 16 bands): from 12 s (210 irreducible k-points) to 15 s (520 irreducible k-points) on 4 vCPUs (AMD EPYC), summing to 53 s.", "Together these used 5.2 vCPU-hours."]}}